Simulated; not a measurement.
{"formula": "La4Ga2O9", "space_group": "P2_1/c", "property": "Seebeck coefficient against doping and temperature", "of": {"carriers": "electrons"}, "method": {"name": "Boltzmann equation at a constant relaxation time, on HSE06's bands without spin–orbit coupling, as our own script fitted them to its levels and r²SCAN's", "program": "The DFT code and BoltzTraP2 26.3.1", "known_error": "In our only tests with gaps over 1 eV in r²SCAN, on three oxides and TiCoSb, whose gaps reach 2.2 eV, it fell short of all 14 measured coefficients, typically by a third. Those tests were with spin–orbit coupling. Our checks add no k-points between the lines that a note describes, so a value can occasionally be off by several times what they show, above all where many bands cross near an edge, as in a supercell."}, "notes": ["Each mass is that of one parabolic band with as many electrons and the same conductivity or Seebeck coefficient.", "The values without an axis are for grains of all orientations side by side. In so low a symmetry the axes are the conductivity's principal ones, which are found anew at each doping and temperature.", "While one sign of carrier conducts, the coefficient depends on how the relaxation time changes with energy, and not on its length. The second set of values has scattering in proportion to the density of states, which in doped crystals missed measurements by more, nearly always falling short, and sometimes had the wrong sign.", "The highest power factor is sought among the dopings of 10¹⁷ to 10²¹ per cm³ that give the coefficient the carriers' own sign, and leave the Fermi level within 0.5 eV of the gap.", "Doping only moves the Fermi level in the static crystal's bands, which is crude at 10²¹ per cm³. Phonon drag and polarons are left out, and whether the crystal can be so doped or so heated isn't calculated.", "The remaining notes are on the crystal's structure and ground state.", "The gap in r²SCAN is typically 20 to 30% too narrow, by our tests."], "caution": "Some of these results are doubtful; see the notes after them.", "values": {"net_doping_per_cm3": [1e+18, 1e+19, 1e+20, 1e+21], "seebeck_coefficient_microvolt_per_K": {"300 K": [-409, -218, -72, null], "600 K": [-500, -304, -130, null], "900 K": [-553, -356, -170, null]}, "seebeck_coefficient_with_scattering_by_density_of_states_microvolt_per_K": {"300 K": [-363, -175, -44, null], "600 K": [-450, -255, -88, null], "900 K": [-500, -303, -122, null]}, "seebeck_coefficient_by_axis_microvolt_per_K": {"best conducting": {"300 K": [-408, -216, -72, null], "600 K": [-500, -305, -131, null], "900 K": [-553, -356, -169, null]}, "second": {"300 K": [-409, -218, -72, null], "600 K": [-500, -304, -130, null], "900 K": [-554, -357, -172, null]}, "third": {"300 K": [-410, -219, -72, null], "600 K": [-500, -305, -130, null], "900 K": [-552, -355, -169, null]}}, "conductivity_over_relaxation_time_1e18_per_ohm_m_s": {"300 K": [0.053, 0.52, 4.9, null], "600 K": [0.05, 0.5, 4.7, null], "900 K": [0.047, 0.47, 4.5, null]}, "conductivity_over_relaxation_time_by_axis_1e18_per_ohm_m_s": {"best conducting": {"300 K": [0.053, 0.53, 4.9, null], "600 K": [0.05, 0.5, 4.8, null], "900 K": [0.048, 0.47, 4.5, null]}, "second": {"300 K": [0.053, 0.52, 4.9, null], "600 K": [0.05, 0.5, 4.7, null], "900 K": [0.047, 0.47, 4.5, null]}, "third": {"300 K": [0.052, 0.52, 4.8, null], "600 K": [0.05, 0.5, 4.7, null], "900 K": [0.047, 0.47, 4.5, null]}}, "fermi_level_above_the_conduction_band_bottom_eV": {"300 K": [-0.06, 0.01, 0.14, null], "600 K": [-0.17, -0.05, 0.12, null], "900 K": [-0.31, -0.12, 0.09, null]}, "conductivity_mass_in_electron_masses": {"300 K": [0.53, 0.54, 0.58, null], "600 K": [0.56, 0.57, 0.59, null], "900 K": [0.6, 0.6, 0.63, null]}, "seebeck_mass_in_electron_masses": {"300 K": [0.52, 0.52, 0.53, null], "600 K": [0.53, 0.53, 0.54, null], "900 K": [0.53, 0.53, 0.53, null]}, "highest_power_factor_over_relaxation_time_1e10_W_per_m_K2_s": {"300 K": 2.9, "600 K": 8.0, "900 K": 13}, "doping_at_that_power_factor_per_cm3": {"300 K": 3e+19, "600 K": 9e+19, "900 K": 1e+20}, "seebeck_coefficient_at_that_power_factor_microvolt_per_K": {"300 K": -132, "600 K": -135, "900 K": -154}, "gap_of_these_bands_eV": 5.33}, "structure": {"cell": {"a": 7.985, "b": 11.212, "c": 11.615, "beta": 109.49}, "sites": [["La", "4e", 0.0222, 0.0982, 0.2867], ["La", "4e", 0.1665, 0.6233, 0.5734], ["La", "4e", 0.336, 0.1242, 0.915], ["La", "4e", 0.4745, 0.5847, 0.1915], ["Ga", "4e", 0.1537, 0.1894, 0.6185], ["Ga", "4e", 0.2787, 0.6922, 0.8704], ["O", "4e", 0.0707, 0.0094, 0.8992], ["O", "4e", 0.0659, 0.7479, 0.883], ["O", "4e", 0.1369, 0.2281, 0.4626], ["O", "4e", 0.2039, 0.037, 0.6776], ["O", "4e", 0.2675, 0.7194, 0.2333], ["O", "4e", 0.2769, 0.5365, 0.8237], ["O", "4e", 0.285, 0.2182, 0.2487], ["O", "4e", 0.4246, 0.0017, 0.105], ["O", "4e", 0.4234, 0.7329, 0.0222]], "relaxed_in": "r²SCAN", "starting_structure": "a measured one from the Crystallography Open Database"}, "ground_state": {"method": "r²SCAN", "program": "dft", "energy_above_hull_meV_per_atom": 0, "magnetic_order": "none"}, "notes_on_the_results": {"notes": ["The bands are r²SCAN's, corrected by a fit to HSE06's own levels at 33 k-points. Near the edges the fit misses a point that is left out of it by about 3 meV, on average.", "The bands have a gap of 5.33 eV, against a gap of 4.34 eV in r²SCAN. HSE06 places f bands only roughly, so these results would be unreliable if the narrow f bands of La lay near a band edge, which this calculation doesn't tell.", "Within 0.3 eV of their bottom, the conduction bands have minima at Γ (one valley).", "These bands leave out spin–orbit coupling, which in so large a cell could need more than the 108 GiB of memory that we gave a run. It would change the coefficient wherever it splits or moves a band's edge. In the DFT code's r²SCAN, the bands have a gap of 4.33 eV with it, and a gap of 4.34 eV without.", "The sums count the calculated bands' states within 1.2 eV of the band edges, with BoltzTraP2's limit on the Fermi function's argument (fd._FD_XMAX) set to 60. For the second set, our script finds the mean squared velocity at each energy in bins of 0.005 meV, on up to eight randomly shifted k-meshes.", "BoltzTraP2 interpolated the bands from 333 k-points that symmetry leaves distinct, and misses further points near the edges by about 3 meV. The crystal's lattice planes lie up to 11.2 Å apart, so each k-point near a band edge was put on a line of 16 across the zone, at right angles to those planes. As a check, the sums were repeated with lines of half as many, and with a Fourier series that is smoother from one line to the next, each time with other random shifts. That changes the given tables of Seebeck coefficients and conductivities by 4% or less, with a coefficient's size taken as at least 86 μV/K and at most 500.", "A null Seebeck coefficient at one doping is where the Fermi level would lie over 0.5 eV beyond the gap, which wasn't calculated."]}, "run_times": {"this_property": ["r²SCAN single point with band energies, 6 runs (60 atoms, 12 k-points): from 14 s (bands at 3 k-points) to 82 s (bands at 38 k-points) on 16 vCPUs (AMD EPYC), summing to 3.4 min.", "Gaussian-process model of a hybrid's correction to the bands, 3 runs: 1 to 2 s each on 4 vCPUs (AMD EPYC), summing to 4 s.", "HSE06 single point with band energies, 5 runs (60 atoms, 4 k-points, bands at 6 k-points, light settings): 32 to 51 s each on 32 vCPUs (AMD EPYC), summing to 3.6 min.", "r²SCAN single point with band energies, 5 runs (60 atoms, 12 k-points): from 71 s to 1.9 min (both of those: bands at 54 k-points) on 16 vCPUs (Intel Xeon), summing to 7.3 min.", "BoltzTraP2, band interpolation and Boltzmann transport, 3 runs (60 atoms, 60 bands): from 26 s (183 irreducible k-points) to 36 s (333 irreducible k-points) on 4 vCPUs (AMD EPYC), summing to 93 s.", "BoltzTraP2, band interpolation and search for valleys (60 atoms, 60 bands, 70 irreducible k-points): 3 s on 4 vCPUs (AMD EPYC).", "Together these used 4.9 vCPU-hours."]}}